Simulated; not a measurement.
{"film": "amorphous Ga₂O₃", "defect": "one added H", "method": "Plane-wave PAW DFT in VASP 6.6.1, with the potentials In_d, Ga_d_GW, Zn, O and H, at 450 eV, in a periodic amorphous cell of about 72 metal atoms, made self-consistent at the one k-point (¼, ¼, ¼). Each run begins with a rough one in PBEsol, which in a charged cell gives a BRMIX warning, as it starts from neutral atoms. Every run is a single point at a structure that r²SCAN relaxed in our DFT code, in a cell that a learned potential had quenched. A defect's structure is a minimum from a search about one site. It needn't be the lowest there, nor its charge the stable one. The cell has one defect for about 100 O, and a uniform background cancels any charge. Its O are matched to the perfect film's by the least movement, which also names any vacant site, and a distance from the defect is from the nearest of that site and its H. r²SCAN and LAK are meta-GGAs, and HSE06 is a screened hybrid. A quadrupole coupling, as NMR sees it, is C_Q = eQV_zz/h, where V_zz is the largest principal value in size of the electric field gradient at the nucleus, with the atoms at rest and no spin. η is that tensor's asymmetry, from 0 to 1, and near 1 the sign of C_Q means little. Q is 2.85783 for ²H, −25.58 for ¹⁷O, 772 for ¹¹⁵In, 107 for ⁷¹Ga and 122 for ⁶⁷Zn, in mb (Pyykkö, Mol. Phys. 116, 1328, 2018), the last good to 8%. The cores are frozen, so their polarisation is left out. The atoms described are any H, any hydroxyl's O, the nearest metal to any H on metal and, where electrons are trapped, the nearby metal or pair of metals whose spheres gain most s electrons in r²SCAN. Beside an H, those must also match the metals that hold the electrons in our DFT code. If that leaves no O or no metal, the most changed one is added, which is that within 4 Å whose 1s level the defect moves most, up or down. In, Ga and Zn count as bonded to O within 2.65, 2.35 and 2.5 Å, and to H within 2.45, 2.2 and 2.25, and H to O within 1.3.", "film's_making": "The film is modelled by 8 cubic, periodic and stoichiometric cells of 180 atoms, with no surface and no hydrogen of their own. A learned potential cooled each from a melt, at 10 K/ps from 1,900 to 700 K, at no pressure. r²SCAN relaxed the cells to zero pressure, though a cube keeps a shear stress of about 1 GPa, and aged them: it put a vacancy (neutral, and +2) or a proton at each O, or a hydride beside each metal atom, relaxed, undid that and relaxed again, and kept any form that was over 0.04 eV lower with no O–O or metal–metal bond. A wider search can still find lower ones. A sputtered or ALD film isn't made so, and its structure may differ.", "known_errors": "Against PySCF's r²SCAN with all electrons in 11 small molecules, the gradients at In, Ga and Zn were on average 10 to 12% too small with the usual potentials, and 2 to 4% with semicore ones, which free the next s and p shells. With either they were about 4% too small at O, and 3% too large at H. In four cells of amorphous InGaZnO₄, semicore potentials raised In's by 10%, Ga's by 9% and Zn's by 4%. No value here is corrected for that. In five defects' cells with the usual potentials, a cutoff of 600 eV or four k-points moved an element's in r²SCAN by under 1% on average. No larger cell was tried, and no second code has repeated a film.", "lab_check": "Against seven measured couplings of Zn, Ga and O in crystalline oxides and hydroxides, r²SCAN's median miss was 20%, which misses our bar of 15%, LAK's 20% and HSE06's 18%. r²SCAN's were 20 to 26% too small at three Ga, 43% at the one Zn, and up to 17% too large at three O. With semicore potentials, which we tried afterwards, its median miss was 18%. We found none at In or H, or in a film.", "series": "Quadrupole couplings: added H atoms in amorphous Ga₂O₃", "cell": {"name": "cell 2, site 114", "atoms_with_no_defect": "Ga72 O108", "side_Å": 12.88, "film's_density_g/cm³": 5.26}, "charge": "−1", "hydrogen_is": "a hydroxyl", "atoms_within_4_Å_of_the_defect_or_described_below,_by_their_numbers_in_this_cell,_xyz_in_Å": "H 180: 0.00 0.00 0.00; O 112: -0.01 0.98 -0.03; O 99: 0.16 -1.52 0.14; Ga 56: -0.92 -1.64 -1.44; Ga 15: -0.62 1.74 1.63; Ga 42: 1.75 1.81 -0.22; Ga 32: 2.02 -1.62 0.14; O 98: -2.24 -0.29 -1.33; Ga 34: -0.06 -1.61 2.11; O 114: -1.18 -0.03 2.40; O 168: 2.67 0.11 0.06; O 171: 0.90 2.82 1.14; O 123: 1.18 -0.52 3.14; O 150: 1.70 2.12 -2.13; Ga 37: -2.30 1.27 -2.25; O 166: 1.71 -2.55 1.81; O 157: -1.15 2.73 -1.99; O 111: -2.34 -2.70 -0.80; O 162: -0.69 0.76 -3.54; O 76: -2.14 2.66 1.39; O 142: -1.59 -2.70 2.03; Ga 51: 0.59 -1.72 -3.35; Ga 11: 0.23 2.30 -3.18", "about_this_form": ["Its H is bonded as at charge +1, and metals nearby trap the two further electrons. Except in Ga-rich films with no In, such forms nearly always lie over their site's form at +1 in HSE06, even with the Fermi level at the conduction edge.", "The film doesn't go back once this defect is undone, so its changes include a lasting rearrangement."], "nuclei": [{"nucleus": "²H of atom 180", "is": "a hydroxyl's H", "neighbours_(and_how_many_O_each_metal_has)": "nearest O at 0.981 and 1.54 Å; its O has Ga at 1.93 Å (5 O), Ga at 1.96 Å (5 O)", "C_Q_MHz": {"r²SCAN": 0.224, "LAK": 0.221, "HSE06": 0.225}, "η": {"r²SCAN": 0.04, "LAK": 0.04, "HSE06": 0.04}}, {"nucleus": "¹⁷O of atom 112", "is": "a hydroxyl's O", "neighbours_(and_how_many_O_each_metal_has)": "Ga at 1.93 Å (5 O), Ga at 1.96 Å (5 O); H at 0.981 Å", "from_the_defect_Å": 0.98, "in_the_perfect_film": "Ga at 1.85 Å (4 O), Ga at 2.00 Å (5 O), Ga at 2.01 Å (6 O)", "moved_from_there_Å": 1.51, "in_the_perfect_film_in_r²SCAN": {"C_Q_MHz": 3.81, "η": 1.0}, "C_Q_MHz": {"r²SCAN": 4.53, "LAK": 4.5, "HSE06": 4.66}, "η": {"r²SCAN": 0.58, "LAK": 0.69, "HSE06": 0.58}}, {"nucleus": "⁷¹Ga of atom 56", "is": "a metal with a share of the trapped electrons", "neighbours": "O at 1.89, 1.89 and 1.92 Å; nearest metal Ga at 2.44 Å", "from_the_defect_Å": 2.37, "in_the_perfect_film": "O at 1.80, 1.83, 1.85 and 1.85 Å; nearest metal Ga at 2.85 Å", "moved_from_there_Å": 0.99, "s_electrons_gained_in_r²SCAN": 0.11, "in_the_perfect_film_in_r²SCAN": {"C_Q_MHz": 19.5, "η": 0.85}, "C_Q_MHz": {"r²SCAN": -32.1, "LAK": -33.3, "HSE06": -33.4}, "η": {"r²SCAN": 0.32, "LAK": 0.3, "HSE06": 0.3}}, {"nucleus": "⁷¹Ga of atom 51", "is": "a metal with a share of the trapped electrons", "neighbours": "O at 1.88, 1.91 and 1.95 Å; nearest metal Ga at 2.44 Å", "from_the_defect_Å": 3.81, "in_the_perfect_film": "O at 1.83, 1.85, 1.86 and 1.90 Å; nearest metal Ga at 3.07 Å", "moved_from_there_Å": 0.27, "s_electrons_gained_in_r²SCAN": 0.09, "in_the_perfect_film_in_r²SCAN": {"C_Q_MHz": -18.1, "η": 0.33}, "C_Q_MHz": {"r²SCAN": 19.4, "LAK": -20.3, "HSE06": 20.1}, "η": {"r²SCAN": 0.95, "LAK": 0.99, "HSE06": 0.95}}], "other_atoms_within_4_Å": {"columns": "the atom (and its neighbours), its distance from the defect in Å, C_Q in MHz in the perfect film in r²SCAN, the same here in r²SCAN, LAK and HSE06, and η here in r²SCAN", "rows": ["O 99 (Ga3) 1.54 5.59 4.32 4.09 4.49 0.25", "Ga 15 (5 O) 2.46 -12.2 -12.9 -12.8 -13.3 0.80", "Ga 42 (5 O, was 4 O) 2.53 16.1 13.1 13.1 13.4 0.37", "Ga 32 (4 O) 2.59 8.1 19.8 19.9 20.6 0.32", "O 98 (Ga3) 2.62 4.31 4.44 4.11 4.64 0.19", "Ga 34 (5 O, was 6 O) 2.65 17.2 19.6 19.8 20.0 0.80", "O 114 (Ga3, was Ga4) 2.68 -3.24 4.53 4.29 4.68 0.62", "O 168 (Ga3) 2.68 5.90 5.41 5.06 5.60 0.76", "O 171 (Ga3) 3.17 6.82 5.08 4.76 5.26 0.44", "O 123 (Ga3) 3.39 4.95 4.73 4.44 4.92 0.39", "O 150 (Ga3) 3.45 -3.98 -3.92 -3.70 -4.06 0.71", "Ga 37 (5 O) 3.46 14.8 16.3 16.7 16.8 0.83", "O 166 (Ga4, was Ga3) 3.56 5.76 2.71 2.58 2.80 0.20", "O 157 (Ga3) 3.57 4.28 5.02 4.67 5.24 0.59", "O 111 (Ga3) 3.66 5.38 6.15 5.78 6.29 0.34", "O 162 (Ga3) 3.68 3.78 3.98 3.79 4.13 0.08", "O 76 (Ga2) 3.69 4.85 4.78 4.48 4.97 0.70", "O 142 (Ga3) 3.73 4.91 5.09 4.80 5.26 0.67", "Ga 11 (4 O) 3.93 18.1 17.4 17.7 18.1 0.38"]}, "run_times": ["r²SCAN ground state, with core levels and field gradients, in VASP, 2 runs (180 to 181 atoms): 594 to 711 s each on 16 vCPUs (AMD EPYC, Intel Xeon).", "LAK ground state, with core levels and field gradients, in VASP (181 atoms): 555 s on 16 vCPUs (Intel Xeon).", "HSE06 ground state, with core levels and field gradients, in VASP (181 atoms): 2,814 s on 16 vCPUs (AMD EPYC)."]}